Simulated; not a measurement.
{"formula": "HgZn3S4", "space_group": "P-43m", "property": "Seebeck coefficient against doping and temperature", "of": {"carriers": "electrons"}, "method": {"name": "Boltzmann equation at a constant relaxation time, on r²SCAN's bands with spin–orbit coupling", "program": "The DFT code and BoltzTraP2 26.3.1", "known_error": "In our only tests with gaps over 1 eV in r²SCAN, on three oxides and TiCoSb, whose gaps reach 2.2 eV, it fell short of all 14 measured coefficients, typically by a third."}, "notes": ["BoltzTraP2 interpolated the bands from 114 k-points that symmetry leaves distinct, and misses further points near the edges by about 2 meV.", "Each mass is that of one parabolic band with as many electrons and the same conductivity or Seebeck coefficient.", "While one sign of carrier conducts, the coefficient depends on how the relaxation time changes with energy, and not on its length. The second set of values has scattering in proportion to the density of states, which in doped crystals missed measurements by more, nearly always falling short, and sometimes had the wrong sign.", "The highest power factor is sought among the dopings of 10¹⁷ to 10²¹ per cm³ that give the coefficient the carriers' own sign, and leave the Fermi level within 0.5 eV of the gap.", "Doping only moves the Fermi level in the static crystal's bands, which is crude at 10²¹ per cm³. Phonon drag and polarons are left out, and whether the crystal can be so doped or so heated isn't calculated.", "The remaining notes are on the crystal's structure and ground state.", "The gap in r²SCAN is typically 20 to 30% too narrow, by our tests."], "caution": "Some of these results are doubtful; see the notes after them.", "structure": {"cell": {"a": 5.52}, "sites": [["Hg", "1a", 0, 0, 0], ["Zn", "3c", 0, 0.5, 0.5], ["S", "4e", 0.2644, 0.2644, 0.2644]], "relaxed_in": "r²SCAN", "starting_structure": "a calculated one from the Alexandria database"}, "values": {"net_doping_per_cm3": [1e+18, 1e+19, 1e+20, 1e+21], "seebeck_coefficient_microvolt_per_K": {"300 K": [-264, -101, -27, null], "600 K": [-355, -172, -54, null], "900 K": [-412, -222, -81, null]}, "seebeck_coefficient_with_scattering_by_density_of_states_microvolt_per_K": {"300 K": [-214, -65, -8, null], "600 K": [-300, -122, -19, null], "900 K": [-352, -164, -32, null]}, "conductivity_over_relaxation_time_1e18_per_ohm_m_s": {"300 K": [0.16, 1.5, 11, null], "600 K": [0.15, 1.4, 11, null], "900 K": [0.14, 1.4, 11, null]}, "undoped_seebeck_coefficient_microvolt_per_K": {"900 K": -610}, "undoped_seebeck_coefficient_with_scattering_by_density_of_states_microvolt_per_K": {"900 K": -932}, "undoped_conductivity_over_relaxation_time_1e18_per_ohm_m_s": {"900 K": 0.00018}, "undoped_carriers_of_each_sign_per_cm3": {"900 K": 1000000000000000.0}, "fermi_level_above_the_conduction_band_bottom_eV": {"300 K": [-0.01, 0.09, 0.39, null], "600 K": [-0.08, 0.07, 0.38, null], "900 K": [-0.18, 0.02, 0.36, null]}, "conductivity_mass_in_electron_masses": {"300 K": [0.17, 0.19, 0.25, null], "600 K": [0.19, 0.2, 0.25, null], "900 K": [0.2, 0.21, 0.26, null]}, "seebeck_mass_in_electron_masses": {"300 K": [0.16, 0.17, 0.2, null], "600 K": [0.17, 0.17, 0.2, null], "900 K": [0.18, 0.18, 0.2, null]}, "highest_power_factor_over_relaxation_time_1e10_W_per_m_K2_s": {"300 K": 1.6, "600 K": 4.4, "900 K": 7.9}, "doping_at_that_power_factor_per_cm3": {"300 K": 6e+18, "600 K": 2e+19, "900 K": 3e+19}, "seebeck_coefficient_at_that_power_factor_microvolt_per_K": {"300 K": -133, "600 K": -133, "900 K": -136}, "gap_of_these_bands_eV": 1.72}, "ground_state": {"method": "r²SCAN", "program": "dft", "energy_above_hull_meV_per_atom": 25, "magnetic_order": "none"}, "notes_on_the_results": {"notes": ["The bands have a gap of 1.72 eV, against a gap of 1.73 eV without spin–orbit coupling.", "Within 0.3 eV of their bottom, the conduction bands have minima at Γ (one valley).", "The undoped values hang on the gap, and the coefficient above all on the assumption that electrons and holes have the same relaxation time. At 900 K they hold only for a perfect crystal, since a real one's defects can outnumber so few carriers. At 900 K the coefficient can be tens of μV/K off, since the sums count no state over 18 kT from the Fermi level. At 300 and 600 K the gap is too wide for the sums to give them.", "A null Seebeck coefficient at one doping is where the Fermi level would lie over 0.5 eV beyond the gap, which wasn't calculated."]}, "run_times": {"this_property": ["r²SCAN+SOC single point with band energies, 2 runs (8 atoms, 54 k-points): 10 s (bands at 2 k-points) and 20 s (bands at 19 k-points) on 4 vCPUs (AMD EPYC).", "r²SCAN+SOC single point with band energies, 2 runs (8 atoms, 54 k-points): 13 s (bands at 59 k-points) and 13 s (bands at 62 k-points) on 16 vCPUs (AMD EPYC).", "BoltzTraP2, band interpolation and Boltzmann transport (8 atoms, 14 bands, 114 irreducible k-points): 10 s on 4 vCPUs (Intel Xeon).", "BoltzTraP2, band interpolation and search for valleys (8 atoms, 14 bands, 114 irreducible k-points): 8 s on 4 vCPUs (Intel Xeon).", "Together these used 10 vCPU-minutes."]}}